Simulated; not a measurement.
{"formula": "Ba2Bi3", "space_group": "Immm", "property": "surface energy and work function", "of": {"face": "(0 1 1)", "termination": "Bi, with Ba at 0.12 Å beneath it as cut"}, "method": {"name": "r²SCAN+rVV10 on a slab", "program": "dft", "known_error": "In our r²SCAN tests, work functions were 0.2 eV too low on average and up to 0.7 (37 faces of 16 crystals), and five elements' mean surface energies within 21% of measurement; compounds' are untested."}, "notes": ["The surface stress is rough: in our test on one face of a metal, it went from 0.8 to 1.9 N/m with the mesh and the thickness.", "The cut breaks 13.0 Ba–Bi (3.68 Å) and 3.2 Bi–Bi (3.23 Å) bonds per nm², for the two new faces together.", "The slab is bare and stoichiometric. A learned potential (PET-OMat) chose its cut and starting positions, from which r²SCAN+rVV10 relaxed it. A reconstruction may have been missed, and no other thickness was tried.", "The values leave out spin–orbit coupling."], "caution": "The crystal's structure or ground state is in some doubt; see the notes after the results.", "structure": {"cell": {"a": 4.79, "b": 7.908, "c": 10.165}, "sites": [["Ba", "4i", 0, 0, 0.2766], ["Bi", "2b", 0, 0.5, 0.5], ["Bi", "4g", 0, 0.2955, 0]], "relaxed_in": "r²SCAN+rVV10", "starting_structure": "a measured one from the Crystallography Open Database", "slab": {"atoms": 15, "thickness_A": 18.7, "surface_cell": {"a": 4.79, "b": 6.87, "gamma": 69.6}}}, "values": {"surface_energy_J_per_m2": 0.48, "work_function_eV": 3.29, "tensile_surface_stress_averaged_over_directions_N_per_m": 0.7, "outer_atoms_move_out_from_slab_middle_A": {"Bi": 0.06}}, "ground_state": {"method": "r²SCAN+rVV10", "program": "dft", "energy_above_hull_meV_per_atom": 0, "magnetic_order": "none"}, "notes_on_the_results": {"notes": ["Another cut of this face gives 0.53 J/m².", "The remaining notes are on the crystal's structure and ground state.", "Learned potentials relaxed some other structures of this formula and put them higher, and DFT didn't calculate them, so one may still be lower."]}, "run_times": {"this_property": ["The learned potential PET-OMat, first guess at the structure, which DFT may not use (5 atoms): 11 s on 4 vCPUs (AMD EPYC).", "The learned potential PET-OMat, screening and relaxations of candidate slabs, 4 runs (at most 112 atoms): from 25 s (1 face) to 2.4 min (12 faces) on 16 vCPUs (AMD EPYC), summing to 4.3 min.", "r²SCAN+rVV10 relaxation in a fixed cell, 5 runs (cell with vacuum): from 21 s (15 atoms, 40 k-points, 4 steps) to 2.2 min (40 atoms, 18 k-points, 8 steps) on 16 vCPUs (AMD EPYC), summing to 5.8 min.", "r²SCAN+rVV10 single point, 10 runs: from 12 s (5 atoms, 960 k-points) to 1.7 min (40 atoms, 40 k-points, cell with vacuum) on 16 vCPUs (AMD EPYC), summing to 6.7 min.", "Together these used 4.5 vCPU-hours.", "These runs were for 5 cuts of its faces together."]}}